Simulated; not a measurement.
{"formula": "Rb2PbHfTe4", "space_group": "P2/m", "property": "effective masses", "method": {"name": "r²SCAN+rVV10 without spin–orbit coupling or phonons, as the bare bands' conductivity masses, averaged over each edge's carriers at 300 K", "program": "The DFT code and BoltzTraP2 26.3.1", "known_error": "Without spin–orbit coupling, masses in compounds of Tl, Pb, Bi, Po or At can be far off, and in our tests on two lead chalcogenides were about four times the measured ones or more."}, "notes": ["A carrier's mass is the harmonic mean over directions.", "The distance to the next band is the least at one k-point, among the states within 0.1 eV of the edge.", "Spin–orbit coupling on its heavy atoms can change the masses markedly.", "Values are capped at 50 mₑ. A heavier mass is only rough, and the interpolation's noise can make it far too light.", "Coordinates of k are in the reciprocal axes of the conventional cell.", "The remaining notes are on the crystal's structure and ground state.", "Without spin–orbit coupling, the gap in r²SCAN+rVV10 of a compound of Pb, Bi or Po can be far wider than the real one, as it is in PbTe and Bi₂Te₃.", "With spin–orbit coupling a gap in r²SCAN+rVV10 is usually too narrow, so it needn't be nearer the real one than the gap without."], "structure": {"cell": {"a": 7.924, "b": 4.388, "c": 8.679, "beta": 105.94}, "sites": [["Rb", "1a", 0, 0, 0], ["Rb", "1e", 0.5, 0.5, 0], ["Pb", "1f", 0, 0.5, 0.5], ["Hf", "1g", 0.5, 0, 0.5], ["Te", "2m", 0.2636, 0, 0.7005], ["Te", "2n", 0.2918, 0.5, 0.3085]], "relaxed_in": "r²SCAN+rVV10", "starting_structure": "a calculated one from the Alexandria database"}, "values": {"electron_mass_mₑ": 0.51, "electron_masses_by_direction_mₑ": {"along b": 0.19, "along [101]": 1.6, "at 5° from [10−1]": "over 50"}, "electron_density_of_states_mass_mₑ": 1.9, "effective_density_of_conduction_states_at_300_K_per_cm3": 6.4e+19, "conduction_bottom_at": "zone-boundary point k = (0.5, 0, −0.5)", "distance_to_the_next_conduction_band_eV": 0.99, "hole_mass_mₑ": 0.47, "hole_masses_by_direction_mₑ": {"at 3° from a": 0.26, "along b": 0.46, "at 3° from the normal to the ab plane": 3.5}, "hole_density_of_states_mass_mₑ": 0.64, "effective_density_of_valence_states_at_300_K_per_cm3": 1.3e+19, "valence_top_at": "zone-boundary point k = (0.5, 0, 0)", "distance_to_the_next_valence_band_eV": 0.21}, "ground_state": {"method": "r²SCAN+rVV10", "program": "dft", "energy_above_hull_meV_per_atom": 14, "magnetic_order": "none"}, "notes_on_the_results": {"notes": ["Electrons, whose edge lies at the zone-boundary point k = (0.5, 0, −0.5): 0.19 mₑ along b, 1.60 along [101] and 94 at 5° from [10−1], with a harmonic mean of 0.51. Their density-of-states mass, with all bands and valleys, is 1.88 mₑ. At the edge's own wavevector, the next band lies 1.10 eV higher. Among the states within 0.1 eV of the edge, that vertical distance falls to about 0.99 eV."]}, "run_times": {"this_property": ["r²SCAN+rVV10 single point with band energies, 6 runs (8 atoms, 80 k-points): from 12 s (bands at 56 k-points) to 42 s (bands at 320 k-points) on 16 vCPUs (Intel Xeon), summing to 1.8 min.", "BoltzTraP2, band interpolation and Boltzmann transport (8 atoms, 3 bands, 738 irreducible k-points): 20 s on 4 vCPUs (AMD EPYC).", "Together these used 31 vCPU-minutes."]}}